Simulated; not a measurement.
{"formula": "Bi4Te5S", "space_group": "Cm", "property": "piezoelectric response", "method": {"name": "r²SCAN+rVV10, from the Berry phases and stresses of strained cells, the Born charges and the vibrations at Γ, at 0 K, with the response to a field in r²SCAN", "program": "dft", "known_error": "In our tests of r²SCAN on three crystals like wurtzite, d₃₃ was 2 to 20% from the measured one, and a soft crystal's coefficients, or those whose electrons' and atoms' parts largely cancel, can be much further off."}, "notes": ["The coefficients are the independent ones of one domain, in Voigt's notation, with x along a and y in the plane of a and b. e is for a held strain, and d for a free crystal.", "The remaining notes are on the crystal's structure and ground state.", "Without spin–orbit coupling, the gap in r²SCAN+rVV10 of a compound of Pb, Bi or Po can be far wider than the real one, as it is in PbTe and Bi₂Te₃.", "With spin–orbit coupling a gap in r²SCAN+rVV10 is usually too narrow, so it needn't be nearer the real one than the gap without."], "caution": "Some of these results are doubtful; see the notes after them.", "values": {"largest_longitudinal_e_C_per_m2": 0.49, "largest_longitudinal_d_pC_per_N": 17.4, "largest_shear_d_pC_per_N": 36.6, "size_of_hydrostatic_d_pC_per_N": 9.5, "largest_longitudinal_g_mV_m_per_N": 60.2, "largest_thickness_coupling_k2_percent": 1.7, "largest_shear_thickness_coupling_k2_percent": 1.4, "largest_clamped_film_e31f_C_per_m2": 0.58, "largest_harvesting_figure_GPa": 0.3, "e_C_per_m2": {"e11": -0.31, "e12": -0.14, "e13": -0.1, "e15": 0.0, "e24": 0.27, "e26": -0.34, "e31": -0.09, "e32": 0.25, "e33": -0.15, "e35": -0.17}, "d_pC_per_N": {"d11": -10.9, "d12": 0.0, "d13": 1.7, "d15": -0.7, "d24": 20.0, "d26": -30.6, "d31": -4.3, "d32": 8.5, "d33": -6.4, "d35": -15.6}, "elastic_constants_GPa": {"C11": 31.5, "C12": 15.5, "C13": 19.6, "C22": 72.3, "C23": 22.3, "C33": 65.0, "C44": 28.0, "C55": 21.2, "C66": 17.3, "C15": -2.8, "C25": 9.7, "C35": -10.5, "C46": 9.4}}, "structure": {"cell": {"a": 20.866, "b": 4.335, "c": 7.49, "beta": 97.09}, "sites": [["Bi", "2a", 0, 0, 0], ["Bi", "2a", 0.2017, 0, 0.4103], ["Bi", "2a", 0.4974, 0, 0.5204], ["Bi", "2a", 0.6968, 0, 0.9108], ["Te", "2a", 0.0997, 0, 0.7068], ["Te", "2a", 0.2827, 0, 0.0997], ["Te", "2a", 0.5962, 0, 0.21], ["Te", "2a", 0.7838, 0, 0.6107], ["Te", "2a", 0.9161, 0, 0.3146], ["S", "2a", 0.4359, 0, 0.8204]], "relaxed_in": "r²SCAN+rVV10", "starting_structure": "a calculated one, made by putting other elements into a structure from the Materials Project or the Crystallography Open Database and relaxing it with the learned potential PET-OMat"}, "ground_state": {"method": "r²SCAN+rVV10", "program": "dft", "energy_above_hull_meV_per_atom": 28, "magnetic_order": "none"}, "notes_on_the_results": {"notes": ["The longitudinal e is largest in size along (x, y, z) = (−0.52, 0.77, 0.38), at +0.49 C/m². Of that, +0.08 comes from the electrons with the atoms held, and +0.41 from the atoms' shifts, to which the vibration at 64 cm⁻¹ (51% Bi and 48% Te, by kinetic energy) gives +0.50.", "A plate's most nearly longitudinal thickness vibration has a coupling k² of up to 1.7%, with the plate's normal along (x, y, z) = (0.99, 0.00, 0.13). Along it, the static permittivity with the cell held is 21.3, and the stiffness against stretching is 31 GPa. A shear thickness vibration's k² is up to 1.4%, with the normal along b. Its motion is along (x, y, z) = (0.87, 0.00, −0.50), with an e of 0.43 C/m² in size and a stiffness at zero field of 11.8 GPa. The static permittivity along that normal is 127.", "In a film that its substrate holds in the plane, the transverse coefficient e₃₁,f, which is the charge on its faces for a stretch in the plane, is up to 0.58 C/m² in size, with the film's normal along (x, y, z) = (−0.10, 0.89, 0.44). With that normal, e₃₁,f is −0.58 C/m² for a stretch along (x, y, z) = (−0.32, −0.45, 0.83), against −0.15 for one across that. Of the −0.58, −0.16 comes from the electrons with the atoms held, and −0.42 from the atoms' shifts, to which the vibration at 64 cm⁻¹ (63% Te and 31% Bi, by kinetic energy) gives −0.30. The harvesting figure e₃₁,f²/ε is up to 0.3 GPa, with the normal along (x, y, z) = (−0.12, 0.88, 0.45), where the film's relative permittivity is 121.", "In size, the largest longitudinal d is 17.4 pC/N, along (x, y, z) = (−0.52, 0.78, 0.35). The largest voltage coefficient g of a plate with electrodes on its faces, which is d over the free crystal's permittivity, both along its normal, is 60.2 mV m/N, along (x, y, z) = (0.99, 0.00, 0.17). The largest shear coefficient of any cut is 36.6 pC/N in size, with the field along b, and the shear in a plane that contains the field. The hydrostatic coefficient, which is the polarisation that an equal pressure on all sides gives, is 9.5 pC/N in size.", "Spin–orbit coupling closes the gap in r²SCAN+rVV10, so these values, which leave it out, may be far off."]}, "run_times": {"this_property": ["r²SCAN+rVV10 finite-difference Γ-point phonons with their ground state (10 atoms, 135 k-points): 5.3 min on 16 vCPUs (AMD EPYC).", "r²SCAN DFPT permittivity and Born charges with their ground state (10 atoms, 135 k-points, further k-points of its own for the field's response): 10 min on 4 vCPUs (Intel Xeon 6975P-C).", "r²SCAN+rVV10 single point with Berry-phase polarisation, 9 runs (10 atoms, 726 k-points): 2.9 to 5.5 min each on 16 vCPUs (AMD EPYC), summing to 38 min.", "Together these used 12 vCPU-hours."]}}